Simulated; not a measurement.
{"formula": "Tl2BaO2", "space_group": "R-3m", "property": "effective masses", "method": {"name": "r²SCAN+rVV10 without spin–orbit coupling or phonons, as the bare bands' conductivity masses, averaged over each edge's carriers at 300 K", "program": "The DFT code and BoltzTraP2 26.3.1", "known_error": "In our tests against HSE06 with spin–orbit coupling, r²SCAN's mean masses were 8% off for the electrons of 12 semiconductors and 13% off for the holes of nine, which were mostly too light."}, "notes": ["A carrier's mass is the harmonic mean over directions.", "The distance to the next band is the least at one k-point, among the states within 0.1 eV of the edge.", "Spin–orbit coupling on its heavy atoms can change the masses markedly.", "Coordinates of k are in the reciprocal axes of the conventional cell.", "The remaining notes are on the crystal's structure and ground state.", "The gap in r²SCAN+rVV10 is typically 20 to 30% too narrow, by our tests."], "structure": {"cell": {"a": 3.747, "c": 27.433}, "sites": [["Tl", "6c", 0, 0, 0.2227], ["Ba", "3a", 0, 0, 0], ["O", "6c", 0, 0, 0.3905]], "relaxed_in": "r²SCAN+rVV10", "starting_structure": "a calculated one from the Alexandria database"}, "values": {"electron_mass_mₑ": 0.28, "electron_masses_by_direction_mₑ": {"in the ab plane": 0.35, "along c": 0.21}, "electron_density_of_states_mass_mₑ": 0.29, "effective_density_of_conduction_states_at_300_K_per_cm3": 3.8e+18, "conduction_bottom_at": "Γ", "distance_to_the_next_conduction_band_eV": 2.9, "hole_mass_mₑ": 0.75, "hole_masses_by_direction_mₑ": {"in the ab plane": 0.93, "along c": 0.54}, "hole_density_of_states_mass_mₑ": 3.3, "effective_density_of_valence_states_at_300_K_per_cm3": 1.5e+20, "valence_top_at": "near k = (0, 0.28, 1.03)", "distance_to_the_next_valence_band_eV": 0.83}, "ground_state": {"method": "r²SCAN+rVV10", "program": "dft", "energy_above_hull_meV_per_atom": 28, "magnetic_order": "none"}, "run_times": {"this_property": ["r²SCAN+rVV10 single point with band energies, 5 runs (5 atoms, 100 k-points): from 6 s (bands at 103 k-points) to 12 s (bands at 280 k-points) on 4 vCPUs (AMD EPYC), summing to 40 s.", "r²SCAN+rVV10 single point with band energies, 2 runs (5 atoms, 100 k-points, bands at 320 k-points): 6 s each on 16 vCPUs.", "BoltzTraP2, band interpolation and Boltzmann transport (5 atoms, 3 bands, 656 irreducible k-points): 40 s on 4 vCPUs (AMD EPYC).", "Together these used 8.5 vCPU-minutes."]}}